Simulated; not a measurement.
{"formula": "CaB5O8(OH)·H2O", "space_group": "P2_1/c", "property": "a calculation that gave no result", "of": {"calculation": "the study of a defect", "settings": {"put": "vacancy", "on": "B", "light": true}}, "method": {"name": "the study of a defect, for the crystal as relaxed in r²SCAN+rVV10", "program": "VASP 6.6.1"}, "notes": ["The remaining notes are on the crystal's structure and ground state.", "The gap in r²SCAN+rVV10 is typically 20 to 30% too narrow, by our tests."], "structure": {"cell": {"a": 6.511, "b": 19.355, "c": 6.513, "beta": 119.4}, "sites": [["Ca", "4e", 0.1813, 0.1933, 0.0414], ["H", "4e", 0.1213, 0.0391, -0.0542], ["H", "4e", 0.1764, 0.5426, 0.093], ["H", "4e", 0.374, 0.0519, 0.1571], ["B", "4e", 0.0872, 0.155, 0.551], ["B", "4e", 0.2222, 0.6841, 0.3487], ["B", "4e", 0.3229, 0.6716, 0.0417], ["B", "4e", 0.3239, 0.0491, 0.6478], ["B", "4e", 0.4866, 0.6599, 0.7685], ["O", "4e", 0.0099, 0.1912, 0.3204], ["O", "4e", 0.0921, 0.6659, 0.8764], ["O", "4e", 0.1082, 0.0813, 0.5249], ["O", "4e", 0.2149, 0.0718, 0.0677], ["O", "4e", 0.2724, 0.6905, 0.5745], ["O", "4e", 0.3, 0.1884, 0.7257], ["O", "4e", 0.3337, 0.5217, 0.1632], ["O", "4e", 0.3902, 0.6721, 0.282], ["O", "4e", 0.4733, 0.5855, 0.7393], ["O", "4e", 0.5023, 0.6781, 0.9968]], "relaxed_in": "r²SCAN+rVV10", "starting_structure": "a measured one from the Crystallography Open Database"}, "ground_state": {"method": "r²SCAN+rVV10", "program": "our DFT code", "energy_above_hull_meV_per_atom": 8, "magnetic_order": "none"}, "notes_on_the_results": {"notes": ["It was stopped before it finished."]}, "run_times": {"this_calculation": ["Our DFT code, r²SCAN single point, 2 runs (76 atoms): 13 s (12 k-points) and 36 s (72 k-points) on 16 vCPUs (AMD EPYC).", "Our DFT code, r²SCAN single point with band energies, 4 runs (76 atoms): from 15 s (12 k-points, bands at 10 k-points) to 41 s (12 k-points, bands at 54 k-points) on 16 vCPUs (AMD EPYC), summing to 97 s.", "Our DFT code, HSE06 single point with band energies (76 atoms, 9 k-points, bands at 1 k-point): 2.4 min on 32 vCPUs (AMD EPYC).", "Our DFT code, r²SCAN DFPT Γ-point phonons, permittivity and Born charges with their ground state (76 atoms, 12 k-points, further k-points of its own for the field's response): 4.3 min on 16 vCPUs (AMD EPYC).", "pydefect, finite-size charge corrections, 41 runs: 2 to 7 s each on 4 vCPUs, summing to 2.4 min."]}}